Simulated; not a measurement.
{"formula": "YSbF8", "space_group": "P2_1/m", "property": "electronic permittivity and Born charges", "method": {"name": "HSE06 perturbation theory, with the ions held, on the structure from r²SCAN", "program": "dft", "known_error": "In our tests of HSE06 on 19 crystals without moments, the electronic permittivity was typically 2% from the measured one, and at worst 35% too low."}, "notes": ["The indices and the reflectance, at normal incidence, hold well below the gap and above the vibrations, and the polarisability is by Clausius and Mossotti's relation. A single permittivity is a mean over directions, and the single index and the reflectance follow from the mean electronic permittivity. The principal indices are listed lowest first, and the birefringence is their spread.", "Tensors have x along a and y in the plane of a and b, and a Born tensor is that of the atom at its site's listed position, with a row for each direction of the field. An element's sites are numbered in the structure's order.", "The structure's stability wasn't tested in HSE06.", "The values leave out spin–orbit coupling.", "The remaining notes are on the crystal's structure and ground state.", "The gap of a halide in r²SCAN is typically 25 to 35% too narrow, by our tests."], "structure": {"cell": {"a": 6.247, "b": 6.484, "c": 6.937, "beta": 105.78}, "sites": [["Y", "2e", 0.0824, 0.25, 0.4239], ["Sb", "2e", 0.698, 0.25, 0.8095], ["F", "2e", 0.459, 0.25, 0.9197], ["F", "2e", 0.4968, 0.25, 0.5494], ["F", "2e", 0.887, 0.25, 0.0783], ["F", "2e", 0.9689, 0.25, 0.733], ["F", "4f", 0.1949, 0.5294, 0.5999], ["F", "4f", 0.2749, 0.0414, 0.2087]], "relaxed_in": "r²SCAN", "starting_structure": "a guess, made by putting other elements into another crystal's structure, and relaxing or resizing it with learned potentials"}, "values": {"electronic_permittivity": 2.17, "refractive_index": 1.47, "principal_refractive_indices": [1.456, 1.467, 1.494], "birefringence": 0.038, "reflectance_below_the_gap": 0.037, "electronic_polarisability_Å3_per_formula_unit": 9.05, "electronic_permittivity_tensor": [[2.15, 0, 0], [0, 2.23, 0], [0, 0, 2.12]], "born_charges_e": [{"site": "Y", "mean": 3.72, "tensor": [[3.49, 0, -0.17], [0, 4.27, 0], [0.04, 0, 3.41]]}, {"site": "Sb", "mean": 4.27, "tensor": [[4.23, 0, 0.22], [0, 4.18, 0], [0.04, 0, 4.39]]}, {"site": "F1", "mean": -0.77, "tensor": [[-1.0, 0, 0.11], [0, -0.59, 0], [0.12, 0, -0.72]]}, {"site": "F2", "mean": -0.96, "tensor": [[-1.16, 0, -0.45], [0, -0.63, 0], [-0.43, 0, -1.09]]}, {"site": "F3", "mean": -1.07, "tensor": [[-0.71, 0, -0.36], [0, -0.62, 0], [-0.41, 0, -1.88]]}, {"site": "F4", "mean": -0.95, "tensor": [[-1.24, 0, 0.39], [0, -0.7, 0], [0.44, 0, -0.92]]}, {"site": "F5", "mean": -1.15, "tensor": [[-1.03, 0.21, 0], [0.31, -1.58, -0.26], [-0.02, -0.17, -0.85]]}, {"site": "F6", "mean": -0.96, "tensor": [[-0.77, 0.23, 0.12], [0.29, -1.37, -0.22], [0.11, -0.16, -0.74]]}]}, "ground_state": {"method": "r²SCAN", "program": "dft", "energy_above_hull_meV_per_atom": 0, "magnetic_order": "none"}, "run_times": {"this_property": ["HSE06 single point (20 atoms, 12 k-points): 14 s on 16 vCPUs (Intel Xeon).", "HSE06 DFPT permittivity and Born charges with their ground state (20 atoms, 12 k-points, further k-points of its own for the field's response): 39 s on 16 vCPUs (AMD EPYC).", "Together these used 14 vCPU-minutes."]}}